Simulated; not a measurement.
{"step": "CH3CH2I* → CH3CHI* + H*", "covered_by": "(MeCp)*, 3 in the cell, or 1.9 a nm²", "abbreviations": {"MeCp": "methylcyclopentadienyl, C6H7"}, "face": "Rh(111)", "about": "Part of a network of reactions for the thermal atomic layer deposition of Rh on itself. The slab was cut from the crystal at rev-vdW-DF2's lattice (a = 3.811 Å), and is 6.6 Å thick, with its lowest 50% of atoms held. In rev-vdW-DF2's tests of this slab with Cl, CO and an adatom, a finer k-mesh than the energies' moved an energy of adsorption by up to 0.01 eV (0.6%), a wider cell (where the site was the same) by 0.04 eV (2.1%), and more held layers by 0.06 eV (3.0%), where the percentages are of those energies' mean size. The clean slab has no moment in rev-vdW-DF2, but r²SCAN+rVV10 has a magnetic state that is 3 meV an atom lower, which isn't used.", "method": "Plane-wave PAW DFT in our DFT code. rev-vdW-DF2 made the structures and vibrations, from starts that learned potentials proposed, and r²SCAN+rVV10, optB88-vdW and RPBE are single points on those structures. optB88-vdW is close kin to rev-vdW-DF2, so their agreement shows little. RPBE has no dispersion, so it binds large fragments too weakly, to the slab and to each other. A star marks what is adsorbed. Energies are electronic, with no zero-point energy unless they say so. PET-MAD ran with D3 dispersion. The slab is Rh100, with its lowest 50 atoms held, in a cell of 1.57 nm² by 25 Å, with a dipole correction. Its k-mesh is 2×2 shifted for structures and 3×3 for energies, which are extrapolated from a Gaussian smearing of 0.2 eV. Each energy had a search for lower electronic states. rev-vdW-DF2's also tested for a magnet, and the other methods have spin only where it found one. In a bond or a structure the slab's atoms are marked (s) and the layer's (l), and z is from the slab's highest atom under the layer alone. Atoms count as bonded within 1.22 times the sum of their covalent radii plus 0.1 Å, and hollows of different stacking aren't told apart. Wavenumbers are with the slab held still, so by the reduced mass the stretch of a bond to one of its atoms is too low, by up to about half where that atom is much the lighter. The layer is held still too, so the stretch of a heavy atom's bond to one of its light atoms can be several times too low. The layer's copies are spectators, and whatever the equation names is added to them. Every structure has that same count, which stay whole on the slab but are arranged anew, and its energy is taken against the layer alone, as its own search arranged it, which needn't be the lowest way. What is added can squeeze the spectators into the rest of a small cell, which can cost more than on a wide face at this coverage. Only a metal atom that is added, bare or in a complex, may bond to spectators, and not if one of its ligands is their like. Any other bond to one counts as another species, and so as another step. Whether such a layer would form, or last at a process's temperature, isn't tested here. Each reactant and product is at its lowest found, in a cell of its own with the whole layer.", "the_layer_alone_in_rev-vdW-DF2": {"copies_by_their_bonds": {"C to 1 Rh (×5)": 3}}, "search": "The learned potential PET-MAD began 36 scans and 80 guesses with the bonds half made, tried tops in 48 further arrangements of the spectators, and refined the lowest. DFT tried 2 of its lowest paths, and a lower one may exist. Moves between sites, of the spectators too, are taken to be faster than the step.", "known_errors": ["Against 15 barriers of small molecules on Ru, Rh, Ir and NiAl, derived from measurements (three are those of functionals that match molecular beams, one of them RPBE), the mean absolute error was 0.41 eV (46% of the mean size) in rev-vdW-DF2, 0.50 (55%) in r²SCAN+rVV10, 0.35 (39%) in optB88-vdW and 0.16 (18%) in RPBE. On average rev-vdW-DF2 put the 7 from the gas 0.56 eV (77%) too low, the 5 splittings on the surface 0.29 eV (31%) too low and the 3 recombinations 0.28 eV (22%) too high. In rev-vdW-DF2, 29 differences between them of over 0.2 eV (0.87 on average) were 58% off, and 86% had the right sign. So rev-vdW-DF2 missed our pass mark (0.2 eV and 25%, with differences under 50% off and 85% right in sign). RPBE met it. Trends between faces are barely tested. No measured case had a halogen, a precursor or a large ligand, or was on Mo or a silicide.", "That check is of clean faces. Among spectators only two values were checked, water's binding among O on Ru and CO's barrier to burning among O on Rh (with 0.44 of a layer, against the measured 0.5), and the mean absolute error was 0.18 eV (20% of the mean size) in rev-vdW-DF2, 0.33 (37%) in r²SCAN+rVV10, 0.18 (21%) in optB88-vdW and 0.27 (30%) in RPBE. These are too few for a pass.", "A lower arrangement may exist. A fragment that is no step's reactant has seldom had such a start.", "Of 161 random states and tops on covered faces, a search twice as long from another seed found one lower by over 0.1 eV for 29 (18%), by 1.12 eV at most, and only a higher one for 25. It found one for 1 of the 2 that had none.", "In 14 random cases with no spin in the narrower cells, VASP's r²SCAN+rVV10 gave the saddles' heights over their two ends within 0.008 eV of this program's on average (1.0% of their mean size), and 0.04 eV at worst."], "outcome": "On the lowest proposed path DFT couldn't converge this step's saddle, so the barrier is only an estimate, which may be too high or too low. The top is no stationary point: DFT relaxed it with its reacting coordinates held where PET-MAD's path was highest, and with springs on any other bond within the adsorbate that was about to part. ", "reaction_energy_eV": {"covered": {"rev-vdW-DF2": 0.55, "r²SCAN+rVV10": 0.45, "optB88-vdW": 0.67, "RPBE": 1.0, "range": "0.55 eV, 82% of their mean size (0.22 eV without RPBE)", "signs": "agree"}}, "in_rev-vdW-DF2": {"apart": {"CH3CH2I*": "I to 3 Rh", "CH3CHI*": "C to 1 Rh; I to 3 Rh", "H*": "H to 3 Rh"}, "at_the_top": {"bonds_to_the_slab_Å": {"C5–Rh(s)": [2.08], "H7–Rh(s)": [1.83], "I8–Rh(s)": [2.62, 2.65, 3.06]}, "own_bonds_Å": {"C1–H2": 1.1, "C1–H3": 1.1, "C1–H4": 1.1, "C1–C5": 1.52, "C5–H6": 1.1, "C5–H7": 1.24, "C5–I8": 2.53}, "bader_charge_e": -0.12, "bader_charges_e": {"C1": 0.02, "H2": -0.01, "H3": 0.0, "H4": 0.01, "C5": -0.21, "H6": 0.03, "H7": 0.02, "I8": 0.01}, "work_function_eV": {"the_layer_alone": 3.85, "with_it": 3.74}, "wavenumbers_cm-1": "389i 29 66 74 105 139 157 235 299 559 834 934 987 1022 1158 1289 1339 1406 1417 1571 2889 2942 2978 3017", "to_the_nearest_spectators_Å": ["I8–H(l) 3.22", "I8–H(l) 3.43", "I8–H(l) 3.47"]}}, "notes": ["Some of the clean face's values are from a cell of another width.", "The clean face's top is no saddle.", "Past the top further bonds part, to give CH3CH* + H* + I*, so the path doesn't end at the equation's products.", "Where a top lies below the reactants or the products, the barrier is only the rise to the higher of those.", "In RPBE the reactant lies above the free molecule at this structure, so barriers and rates from that state mean little there."], "doubts": ["The barrier to getting through the layer from the gas has no estimate here, and may be what limits this step.", "Some of these results are doubtful; see the notes after them."], "notes_on_the_results": {"doubts": ["In rev-vdW-DF2 2 of 4 starts of CH3CHI* didn't stay as they were. The lowest of those became CH3CH* + I*, 1.46 eV below the given state, which may be short-lived."]}, "run_times": ["a search for a fragment's layers with the learned potential PET-MAD (191 atoms): 3,828 s on 16 vCPUs (AMD EPYC).", "anneals by molecular dynamics, and relaxations with a learned potential, and not DFT (139 atoms): 109 s on one shared H100.", "relaxations with a learned potential, and not DFT (139 atoms): 2 s on one shared H100.", "rev-vdW-DF2 relaxation of a slab in our DFT code, 4 runs (139 atoms): 261 to 433 s each on 16 vCPUs (AMD EPYC).", "a run of our DFT code that needed more memory (139 atoms): 1,418 s on 16 vCPUs (AMD EPYC).", "rev-vdW-DF2 single point on a slab in our DFT code, with a search for lower electronic states (139 atoms): 635 s on 32 vCPUs (AMD EPYC).", "a search for a fragment's poses with the learned potential PET-MAD (108 atoms): 525 s on 16 vCPUs (Intel Xeon).", "a search for a step's saddles with the learned potential PET-MAD, 2 runs (108 to 147 atoms): 3,937 to 5,273 s each on 16 vCPUs (Intel Xeon).", "a search for a fragment's poses among spectators with the learned potential PET-MAD (147 atoms): 664 s on 16 vCPUs (Intel Xeon).", "rev-vdW-DF2 search for a saddle and its ends in our DFT code, with the learned potential PET-MAD choosing the steps (147 atoms): 21,031 s on 16 vCPUs (Intel Xeon).", "rev-vdW-DF2 single point on a slab in our DFT code, with a search for lower electronic states, 3 runs (139 to 147 atoms): 92 to 1,533 s each on 16 vCPUs (AMD EPYC, Intel Xeon).", "r²SCAN+rVV10 single point on a slab in our DFT code, with a search for lower electronic states, 2 runs (139 to 147 atoms): 1,041 to 1,459 s each on 16 vCPUs (Intel Xeon).", "optB88-vdW single point on a slab in our DFT code, with a search for lower electronic states, 2 runs (139 to 147 atoms): 456 to 487 s each on 16 vCPUs (Intel Xeon).", "RPBE single point on a slab in our DFT code, with a search for lower electronic states, 2 runs (139 to 147 atoms): 117 to 126 s each on 16 vCPUs (AMD EPYC, Intel Xeon).", "rev-vdW-DF2 force constants of an adsorbate by finite differences in our DFT code, 2 runs (147 atoms): 1,168 to 1,434 s each on 16 vCPUs (Intel Xeon)."]}